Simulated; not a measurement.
{"formula": "KCu4AsS4", "space_group": "P2_1", "property": "relaxed structure and ground state", "method": {"name": "r²SCAN-L", "program": "VASP 6.6.1", "in_general": "The crystal is relaxed with density functional theory in VASP, a plane-wave PAW code, using r²SCAN-L, a meta-GGA functional that takes the density's Laplacian in place of the orbitals' kinetic energy, with spin. DFT starts from a learned potential's guess (PET-MAD or PET-OMat) where that lies near the starting structure, and from the starting structure too where the guess goes far. A few collinear magnetic orders are tried wherever a moment survives, and the relaxation keeps the starting symmetry unless such an order lowers it. All this is at 0 K, for perfectly ordered crystals, without zero-point energy, spin–orbit coupling, a Hubbard U or long-range dispersion forces. VASP gives the energies, forces and stresses, and our own optimiser moves the atoms and the cell, with the stress corrected for the finite cutoff. With moments it converges badly in VASP at these settings. In our tests on 16 small magnets a tenth of its runs failed, and only four crystals had a result after four or more hours on 16 CPUs. Four elements that it doesn't take here converged in it to energies that seem too low by over 0.1 eV per atom, and a compound could do the same.", "caveats": ["In our tests this functional took one or more elements, which it isn't run on, to energies that seem too low by over 0.1 eV per atom. A compound could do the same."]}, "structure": {"cell": {"a": 6.52, "b": 6.413, "c": 9.601, "beta": 103.02}, "sites": [["K", "2a", 0.1739, 0, 0.136], ["Cu", "2a", 0.133, 0.4909, 0.3879], ["Cu", "2a", 0.2077, 0.1447, 0.5447], ["Cu", "2a", 0.426, 0.1152, 0.8759], ["Cu", "2a", 0.4808, 0.864, 0.5097], ["As", "2a", 0.3025, 0.6376, 0.7492], ["S", "2a", 0.037, 0.4419, 0.602], ["S", "2a", 0.1142, 0.904, 0.81], ["S", "2a", 0.3394, 0.4354, 0.9494], ["S", "2a", 0.4378, 0.6257, 0.3399]], "relaxed_in": "r²SCAN-L", "starting_structure": "a measured one from the Crystallography Open Database", "before_relaxation": {"space_group": "P2_1", "cell": {"a": 6.616, "b": 6.387, "c": 9.557, "beta": 103.38}, "sites": [["K", "2a", 0.1787, 0, 0.1367], ["Cu", "2a", 0.1379, 0.4965, 0.3891], ["Cu", "2a", 0.2065, 0.1414, 0.5634], ["Cu", "2a", 0.426, 0.1211, 0.8755], ["Cu", "2a", 0.4773, 0.8515, 0.5144], ["As", "2a", 0.2947, 0.6365, 0.7478], ["S", "2a", 0.035, 0.4436, 0.6034], ["S", "2a", 0.1169, 0.9042, 0.8069], ["S", "2a", 0.3341, 0.4398, 0.9491], ["S", "2a", 0.4385, 0.6191, 0.3415]]}}, "values": {"volume_Å3_per_atom": 19.56, "density_g_per_cm3": 4.22, "formation_energy_eV_per_atom": -0.447, "band_gap_eV": 1.34, "least_direct_gap_eV": 1.39, "magnetic_order": "none"}, "measured": ["Measured at an unlisted temperature: a = 6.616 Å, b = 6.387 Å, c = 9.557 Å and β = 103.38° (Yao et al., Journal of Solid State Chemistry, 2012; COD 1562758). The relaxed volume is 0.5% smaller. In the measured cell, the relaxed fractional coordinates put every atom within 0.19 Å of its measured place."], "notes_on_the_results": {"notes": ["Relaxed KCu₄AsS₄: space group P2_1, 20 atoms in the primitive cell, 19.56 Å³ per atom, 4.22 g/cm³", "Neighbours: K has 7 S at 3.13 to 3.61 Å, 2 Cu at 3.37 and 3.61 Å and 1 As at 3.46 Å [1 more As at 3.63 Å]. Cu1 has 4 S (3 at 2.27 to 2.31 and 1 at 3.11 Å) and 3 Cu (1 at 2.62, 1 at 2.64 and 1 at 2.66 Å) [CuS₄, with angles of 86 to 131°; 1 more S at 3.70 Å]. Cu2 has 3 S (1 at 2.28 and 2 at 2.33 Å) and 4 Cu at 2.61 to 2.66 Å. Cu3 has 4 S at 2.28 to 2.43 Å [CuS₄ tetrahedron, angles 104 to 114°]. Cu4 has 2 S at 2.20 and 2.21 Å (170° apart), 3 Cu (1 at 2.61 and 2 at 2.62 Å) and 1 As at 3.15 Å [1 more As at 3.58 Å]. As has 3 S (1 at 2.26, 1 at 2.29 and 1 at 2.34 Å), 2 Cu at 3.15 and 3.33 Å and 1 K at 3.46 Å. S1 has 4 Cu (3 at 2.28 to 2.33 and 1 at 3.11 Å), 1 As at 2.34 Å and 1 K at 3.15 Å. S2 has 1 As at 2.26 Å, 2 Cu at 2.27 and 2.41 Å and 2 K at 3.13 and 3.31 Å. S3 has 2 Cu at 2.28 and 2.31 Å, 1 As at 2.29 Å and 3 K (1 at 3.29, 1 at 3.48 and 1 at 3.61 Å). S4 has 5 Cu at 2.20 to 2.43 Å and 1 K at 3.32 Å.", "DFT ends in this structure both from the starting structure and from a learned potential's guess.", "Formation energy: −0.447 eV per atom, from bcc K (space group Im-3m), fcc Cu (space group Fm-3m), grey As (space group R-3m) and orthorhombic S₈ (space group Fddd).", "Magnetism: no moments survive from a start with parallel spins.", "Band gap (r²SCAN-L): 1.34 eV, indirect, from a point near k = (0.13, 0, −0.08) to the zone-boundary point k = (0, 0, 0.5). The least direct gap is 1.39 eV, at a point near k = (0.19, 0, −0.23). Here k is in the reciprocal axes of the conventional cell."]}, "run_times": {"this_calculation": ["VASP, r²SCAN-L single point, 3 runs (20 atoms): from 4.2 min (12 k-points, spin-polarised, light settings) to 7.5 min (60 k-points) on 16 vCPUs, summing to 16 min.", "The learned potential PET-OMat, finite-difference Hessian to precondition DFT's relaxation, 2 runs (20 atoms): 11 to 12 s each on 4 vCPUs (AMD EPYC).", "VASP, r²SCAN-L relaxation, 2 runs (20 atoms, 12 k-points, 9 steps): 15 to 16 min each on 16 vCPUs (Intel Xeon).", "VASP, r²SCAN-L single point with band energies (20 atoms, 24 k-points, bands at 145 k-points): 22 min on 16 vCPUs (AMD EPYC).", "Together these used 19 vCPU-hours."]}}